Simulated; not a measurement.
{"fragment": "CH2CH2I", "formula": "C2H4I", "covered_by": "I*, 6 in the cell, or 5.3 a nm²", "face": "Mo(110)", "about": "Part of a network of reactions for the thermal atomic layer deposition of Mo on itself. The slab was cut from the crystal at rev-vdW-DF2's lattice (a = 3.149 Å), and is 6.7 Å thick, with its lowest 50% of atoms held. In rev-vdW-DF2's tests of this slab with Cl, CO and an adatom, a finer k-mesh than the energies' moved an energy of adsorption by up to 0.03 eV (1.5%), a wider cell (where the site was the same) by 0.02 eV (0.8%), and more held layers by 0.02 eV (0.9%), where the percentages are of those energies' mean size. ", "method": "Plane-wave PAW DFT in our DFT code. rev-vdW-DF2 made the structures and vibrations, from starts that learned potentials proposed, and r²SCAN+rVV10, optB88-vdW and RPBE are single points on those structures. optB88-vdW is close kin to rev-vdW-DF2, so their agreement shows little. RPBE has no dispersion, so it binds large fragments too weakly, to the slab and to each other. A star marks what is adsorbed. Energies are electronic, with no zero-point energy unless they say so. PET-MAD ran with D3 dispersion. The slab is Mo64, with its lowest 32 atoms held, in a cell of 1.12 nm² by 25 Å, with a dipole correction. Its k-mesh is 2×2 shifted for structures and 3×3 for energies, which are extrapolated from a Gaussian smearing of 0.2 eV. Each energy had a search for lower electronic states. rev-vdW-DF2's also tested for a magnet, and the other methods have spin only where it found one. In a bond or a structure the slab's atoms are marked (s) and the layer's (l), and z is from the slab's highest atom under the layer alone. Atoms count as bonded within 1.22 times the sum of their covalent radii plus 0.1 Å, and hollows of different stacking aren't told apart. Wavenumbers are with the slab held still, so by the reduced mass the stretch of a bond to one of its atoms is too low, by up to about half where that atom is much the lighter. The layer is held still too, so the stretch of a heavy atom's bond to one of its light atoms can be several times too low. The layer's copies are spectators, and whatever the equation names is added to them. Every structure has that same count, which stay whole on the slab but are arranged anew, and its energy is taken against the layer alone, as its own search arranged it, which needn't be the lowest way. What is added can squeeze the spectators into the rest of a small cell, which can cost more than on a wide face at this coverage. Only a metal atom that is added, bare or in a complex, may bond to spectators, and not if one of its ligands is their like. Any other bond to one counts as another species, and so as another step. Whether such a layer would form, or last at a process's temperature, isn't tested here.", "the_layer_alone_in_rev-vdW-DF2": {"copies_by_their_bonds": {"I to 3 Mo": 6}}, "known_errors": ["Against 9 binding energies of H, O and small molecules on Ru, Rh and Ir, derived from measurements, the mean absolute error was 0.33 eV (29% of the mean size) in rev-vdW-DF2, 0.49 (43%) in r²SCAN+rVV10, 0.33 (29%) in optB88-vdW and 0.29 (25%) in RPBE. In rev-vdW-DF2, all of them were too strong. RPBE's error is mostly that of NH₃ and two alkanes, which it binds too weakly or not at all. In rev-vdW-DF2, 7 differences between them of over 0.2 eV (0.61 on average) were 25% off, and 100% had the right sign. So rev-vdW-DF2 missed our pass mark (0.2 eV and 25%, with differences under 50% off and 85% right in sign). Trends between faces are barely tested. No measured case had a halogen, a precursor or a large ligand, or was on Mo or a compound.", "That check is of clean faces. Among spectators only two values were checked, water's binding among O on Ru and CO's barrier to burning among O on Rh (with 0.44 of a layer, against the measured 0.5), and the mean absolute error was 0.18 eV (20% of the mean size) in rev-vdW-DF2, 0.33 (37%) in r²SCAN+rVV10, 0.18 (21%) in optB88-vdW and 0.27 (30%) in RPBE. These are too few for a pass.", "A lower arrangement may exist. A fragment that is no step's reactant has seldom had such a start.", "Of 161 random states and tops on covered faces, a search twice as long from another seed found one lower by over 0.1 eV for 29 (18%), by 1.12 eV at most, and only a higher one for 25. It found one for 1 of the 2 that had none.", "In 14 random cases with no spin in the narrower cells, VASP's r²SCAN+rVV10 gave the saddles' heights over their two ends within 0.008 eV of this program's on average (1.0% of their mean size), and 0.04 eV at worst."], "search": "The learned potential PET-MAD relaxed 72 starts, and then 32 changes to the lowest. Some were set aside, as it broke up (31 starts). Another learned potential relaxed the lowest again. DFT relaxed 5 of the proposed structures.", "reaction": "2 CH4(g) + HI(g) → CH2CH2I* + 2.5 H2(g)", "its_energy_eV": {"covered": {"rev-vdW-DF2": 1.49, "r²SCAN+rVV10": 1.59, "optB88-vdW": 1.46, "RPBE": 2.89, "range": "1.43 eV, 77% of their mean size (0.13 eV without RPBE)", "signs": "agree"}, "clean": {"rev-vdW-DF2": 0.86, "r²SCAN+rVV10": 0.93, "optB88-vdW": 0.85, "RPBE": 1.88}}, "rise_from_the_clean_face_eV": {"rev-vdW-DF2": 0.63, "r²SCAN+rVV10": 0.66, "optB88-vdW": 0.6, "RPBE": 1.0, "range": "0.40 eV, 55% of their mean size (0.06 eV without RPBE)", "signs": "agree"}, "in_rev-vdW-DF2": {"bonded": "C to 2 Mo", "bonded_on_the_clean_face": "C to 3 Mo; H to 1 Mo (×2)", "bonds_to_the_slab_Å": {"C1–Mo(s)": [2.29, 2.49]}, "own_bonds_Å": {"C1–H2": 1.12, "C1–H3": 1.11, "C1–C4": 1.49, "C4–H5": 1.09, "C4–H6": 1.09, "C4–I7": 2.24}, "bader_charge_e": -0.51, "bader_charges_e": {"C1": -0.39, "H2": -0.01, "H3": 0.01, "C4": -0.1, "H5": 0.04, "H6": 0.03, "I7": -0.1}, "work_function_eV": {"the_layer_alone": 4.17, "with_it": 4.61}, "wavenumbers_cm-1": "16 28 79 165 192 303 387 435 487 772 992 1007 1068 1133 1205 1318 1404 2740 2870 3011 3084", "to_the_nearest_spectators_Å": ["H2–I(l) 2.90", "H6–I(l) 2.90", "H2–I(l) 2.97"], "structure_Å": "C1 0.00 0.00 2.02; H2 0.87 -0.70 2.01; H3 -0.83 -0.68 2.30; C4 0.23 1.03 3.07; H5 1.17 1.58 2.95; H6 -0.60 1.72 3.24; I7 0.48 0.08 5.08; Mo(s) -1.56 0.18 0.09; Mo(s) 1.02 0.17 -0.02; I(l) 0.30 -3.54 2.24; I(l) -3.27 1.28 2.20; I(l) 3.69 -1.58 2.28"}, "doubts": ["Some of these results are doubtful; see the notes after them."], "notes_on_the_results": {"doubts": ["In rev-vdW-DF2 4 of 5 starts of CH2CH2I* on the clean face didn't stay as they were. The lowest of those became C2H4* + I*, 3.02 eV below the given state, which may be short-lived."]}, "run_times": ["a search for a fragment's layers with the learned potential PET-MAD (74 atoms): 528 s on 16 vCPUs (AMD EPYC).", "anneals by molecular dynamics, and relaxations with a learned potential, and not DFT (70 atoms): 91 s on one shared H100.", "relaxations with a learned potential, and not DFT, 2 runs (70 to 77 atoms): 1 s each on one shared H100.", "rev-vdW-DF2 relaxation of a slab in our DFT code, 10 runs (70 to 77 atoms): 46 to 397 s each on 16 vCPUs (AMD EPYC, Intel Xeon).", "rev-vdW-DF2 single point on a slab in our DFT code, with a search for lower electronic states, 5 runs (70 to 77 atoms): 30 to 947 s each on 16 vCPUs (AMD EPYC, Intel Xeon).", "a search for a fragment's poses with the learned potential PET-MAD (71 atoms): 497 s on 16 vCPUs (AMD EPYC).", "a search for a fragment's poses among spectators with the learned potential PET-MAD (77 atoms): 314 s on 16 vCPUs (AMD EPYC).", "r²SCAN+rVV10 single point on a slab in our DFT code, with a search for lower electronic states, 2 runs (70 to 77 atoms): 267 to 316 s each on 16 vCPUs (AMD EPYC).", "optB88-vdW single point on a slab in our DFT code, with a search for lower electronic states, 2 runs (70 to 77 atoms): 57 to 159 s each on 16 vCPUs (AMD EPYC, Intel Xeon).", "RPBE single point on a slab in our DFT code, with a search for lower electronic states, 2 runs (70 to 77 atoms): 46 to 58 s each on 16 vCPUs (AMD EPYC).", "rev-vdW-DF2 force constants of an adsorbate by finite differences in our DFT code, 2 runs (77 atoms): 475 to 1,519 s each on 16 vCPUs (Intel Xeon)."]}